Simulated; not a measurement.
{"formula": "IrN2", "space_group": "P2_1/c", "property": "Seebeck coefficient against doping and temperature", "of": {"carriers": "holes"}, "method": {"name": "Boltzmann equation at a constant relaxation time, on r²SCAN's bands with spin–orbit coupling", "program": "The DFT code and BoltzTraP2 26.3.1", "known_error": "In our tests on 18 doped crystals with gaps under 1 eV in r²SCAN, it missed 76 measured coefficients by 24 μV/K in the median, and nine in ten by under 100."}, "notes": ["BoltzTraP2 interpolated the bands from 634 k-points that symmetry leaves distinct, and misses further points near the edges by about 1 meV.", "The undoped values hang on the gap, and the coefficient above all on the assumption that electrons and holes have the same relaxation time. At 300 K they hold only for a perfect crystal, since a real one's defects can outnumber so few carriers.", "Each mass is that of one parabolic band with as many holes and the same conductivity or Seebeck coefficient. Those are of the holes alone, and count the undoped crystal's own among them.", "The values without an axis are for grains of all orientations side by side. In so low a symmetry the axes are the conductivity's principal ones, which are found anew at each doping and temperature.", "While one sign of carrier conducts, the coefficient depends on how the relaxation time changes with energy, and not on its length. The second set of values has scattering in proportion to the density of states, which in doped crystals missed measurements by more, nearly always falling short, and sometimes had the wrong sign.", "Doping only moves the Fermi level in the static crystal's bands, which is crude at 10²¹ per cm³. Phonon drag and polarons are left out, and whether the crystal can be so doped or so heated isn't calculated."], "caution": "Some of these results are doubtful; see the notes after them.", "values": {"net_doping_per_cm3": [1e+18, 1e+19, 1e+20, 1e+21], "seebeck_coefficient_microvolt_per_K": {"300 K": [463, 278, 164, 65], "600 K": [323, 421, 268, 117], "900 K": [202, 246, 309, 158]}, "seebeck_coefficient_with_scattering_by_density_of_states_microvolt_per_K": {"300 K": [362, 173, 31, 28], "600 K": [369, 290, 126, 50], "900 K": [258, 257, 193, 73]}, "seebeck_coefficient_by_axis_microvolt_per_K": {"best conducting": {"300 K": [444, 257, 184, 63], "600 K": [364, 445, 285, 115], "900 K": [240, 279, 319, 155]}, "second": {"300 K": [462, 279, 136, 69], "600 K": [478, 416, 251, 120], "900 K": [378, 379, 316, 160]}, "third": {"300 K": [540, 355, 178, 63], "600 K": [44, 373, 259, 118], "900 K": [-52, 17, 268, 164]}}, "conductivity_over_relaxation_time_1e18_per_ohm_m_s": {"300 K": [0.057, 0.55, 5.0, 42], "600 K": [0.18, 0.51, 4.5, 39], "900 K": [1.4, 1.5, 4.3, 35]}, "conductivity_over_relaxation_time_by_axis_1e18_per_ohm_m_s": {"best conducting": {"300 K": [0.08, 0.78, 6.5, 67], "600 K": [0.23, 0.67, 6.4, 60], "900 K": [1.9, 2.1, 6.2, 53]}, "second": {"300 K": [0.068, 0.67, 6.0, 41], "600 K": [0.17, 0.57, 4.9, 39], "900 K": [1.2, 1.4, 4.4, 35]}, "third": {"300 K": [0.021, 0.22, 2.6, 19], "600 K": [0.13, 0.28, 2.3, 18], "900 K": [1.1, 1.1, 2.2, 17]}}, "undoped_seebeck_coefficient_microvolt_per_K": {"300 K": 402, "600 K": 258, "900 K": 197}, "undoped_seebeck_coefficient_with_scattering_by_density_of_states_microvolt_per_K": {"300 K": 742, "600 K": 373, "900 K": 257}, "undoped_seebeck_coefficient_by_axis_microvolt_per_K": {"best conducting": {"300 K": 286, "600 K": 299, "900 K": 235}, "second": {"300 K": 787, "600 K": 474, "900 K": 377}, "third": {"300 K": -66, "600 K": -53, "900 K": -60}}, "undoped_conductivity_over_relaxation_time_1e18_per_ohm_m_s": {"300 K": 0.0006, "600 K": 0.16, "900 K": 1.4}, "undoped_conductivity_over_relaxation_time_by_axis_1e18_per_ohm_m_s": {"best conducting": {"300 K": 0.00076, "600 K": 0.2, "900 K": 1.9}, "second": {"300 K": 0.00067, "600 K": 0.14, "900 K": 1.2}, "third": {"300 K": 0.00036, "600 K": 0.13, "900 K": 1.1}}, "undoped_carriers_of_each_sign_per_cm3": {"300 K": 8000000000000000.0, "600 K": 2.5e+18, "900 K": 2.5e+19}, "fermi_level_below_the_valence_band_top_eV": {"300 K": [-0.07, 0.0, 0.09, 0.23], "600 K": [-0.16, -0.09, 0.03, 0.21], "900 K": [-0.15, -0.14, -0.04, 0.18]}, "conductivity_mass_in_electron_masses": {"300 K": [0.5, 0.51, 0.56, 0.66], "600 K": [0.6, 0.6, 0.62, 0.72], "900 K": [0.7, 0.7, 0.71, 0.81]}, "seebeck_mass_in_electron_masses": {"300 K": [0.79, 0.86, 1.5, 2.2], "600 K": [1.6, 1.6, 1.8, 2.2], "900 K": [2.0, 2.0, 2.0, 2.2]}, "highest_power_factor_over_relaxation_time_1e10_W_per_m_K2_s": {"300 K": 21, "600 K": 55, "900 K": 88}, "doping_at_that_power_factor_per_cm3": {"300 K": 4e+20, "600 K": 7e+20, "900 K": 1e+21}, "seebeck_coefficient_at_that_power_factor_microvolt_per_K": {"300 K": 105, "600 K": 138, "900 K": 158}, "gap_of_these_bands_eV": 0.46}, "structure": {"cell": {"a": 4.837, "b": 4.899, "c": 4.877, "beta": 108.02}, "sites": [["Ir", "4e", 0.2327, 0.0004, 0.2203], ["N", "4e", 0.185, 0.0977, 0.7999], ["N", "4e", 0.3249, 0.5869, 0.1585]], "relaxed_in": "r²SCAN", "starting_structure": "a calculated one from the Open Quantum Materials Database"}, "ground_state": {"method": "r²SCAN", "program": "dft", "energy_above_hull_meV_per_atom": 323, "magnetic_order": "none"}, "notes_on_the_results": {"notes": ["The undoped crystal's own electrons and holes change the coefficient by 10 μV/K or more up to 10¹⁹ per cm³ at 600 K and up to 10²⁰ at 900 K, and the second set's often at heavier doping and lower temperature too. Those values hang on the gap, and on giving electrons and holes the same relaxation time. r²SCAN usually makes a gap too narrow. HSE06 gives these bands a gap of 1.10 eV.", "The bands have a gap of 0.46 eV, against a gap of 0.50 eV without spin–orbit coupling.", "Within 0.3 eV of their top, the valence bands have maxima at the zone-boundary point k = (0, 0.5, 0.5) (one valley), at a point near k = (0.48, 0, −0.31) (2 valleys, 0.10 eV lower), at the zone-boundary point k = (0, 0.5, 0.5) (one valley, 0.12 eV lower) and at the zone-boundary point k = (0.5, 0.5, 0) (one valley, shared by 2 bands, 0.19 eV lower). Here k is in the reciprocal axes of the conventional cell. Valleys with a barrier of under 15 meV between them count as one.", "The highest power factor is sought among the dopings of 10¹⁷ to 10²¹ per cm³ that give the coefficient the carriers' own sign, and leave the Fermi level within 0.5 eV of the gap. At 900 K it is still rising at one of those limits.", "The remaining notes are on the crystal's structure and ground state.", "Learned potentials relaxed some other structures of this formula and put them higher, and DFT didn't calculate them, so one may still be lower.", "At its size, the gap in r²SCAN is typically 20 to 40% too narrow, by our tests, and can be under half the real one."]}, "run_times": {"this_property": ["r²SCAN+SOC single point with band energies, 3 runs (12 atoms, 150 k-points): from 19 s (bands at 113 k-points) to 35 s (bands at 263 k-points) on 16 vCPUs (AMD EPYC), summing to 86 s.", "BoltzTraP2, band interpolation and Boltzmann transport (12 atoms, 6 bands, 634 irreducible k-points): 8 s on 4 vCPUs (AMD EPYC).", "BoltzTraP2, band interpolation and search for valleys (12 atoms, 6 bands, 634 irreducible k-points): 6 s on 4 vCPUs (AMD EPYC).", "Together these used 24 vCPU-minutes."]}}